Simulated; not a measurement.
{"formula": "In2GaF5", "space_group": "C2/c", "property": "band gap under pressure", "method": {"name": "r²SCAN+rVV10, from cells of slightly less and more volume with the shape and atoms relaxed, at 0 K", "program": "dft", "known_error": "In our tests of r²SCAN on nine mostly stiff crystals without moments, the gap's dE/d ln V was on average 1.0 eV from the measured one and its dE/dP 7 meV per GPa, though a soft crystal's error per GPa can be many times that."}, "notes": ["Its molecules, chains or layers are only weakly bound to one another, so the modulus, and any slope per GPa, is rough.", "The remaining notes are on the crystal's structure and ground state.", "The gap of a halide in r²SCAN+rVV10 is typically 25 to 35% too narrow, by our tests."], "caution": "The crystal's structure or ground state is in some doubt; see the notes after the results.", "values": {"gap_slope_with_pressure_meV_per_GPa": -212, "gap_slope_with_log_volume_eV": 4.25, "least_direct_gap_slope_with_log_volume_eV": 3.03, "hydrostatic_bulk_modulus_GPa": 20.0}, "structure": {"cell": {"a": 17.785, "b": 4.967, "c": 7.229, "beta": 123.61}, "sites": [["In", "8f", 0.1591, 0.5361, 0.5122], ["Ga", "4a", 0, 0, 0], ["F", "4e", 0, 0.8447, 0.25], ["F", "8f", 0.062, 0.3107, 0.1622], ["F", "8f", 0.111, 0.1574, 0.6039]], "relaxed_in": "r²SCAN+rVV10", "starting_structure": "a calculated one from the Alexandria database"}, "ground_state": {"method": "r²SCAN+rVV10", "program": "dft", "energy_above_hull_meV_per_atom": 35, "band_gap_eV": 2.41, "magnetic_order": "none"}, "notes_on_the_results": {"notes": ["With 2% less and more volume (steps of 0.02 in ln V), and the shape and atoms relaxed, the pressure changes by +0.44 and −0.36 GPa, which is a bulk modulus of 20.0 GPa. Each 1% of volume changes a by 0.61%, b by 0.26% and c by 0.18%, and the angles too.", "The r²SCAN+rVV10 gap changes by −84 meV when squeezed and by +86 meV when stretched, so dE/d ln V is 4.25 eV and dE/dP is −212.4 meV per GPa.", "The least direct gap changes by −61 meV when squeezed and by +60 meV when stretched, so its dE/d ln V is 3.03 eV and its dE/dP is −151.5 meV per GPa.", "The remaining notes are on the crystal's structure and ground state.", "The crystal's relaxation moved far from the starting structure."]}, "run_times": {"this_property": ["r²SCAN+rVV10 relaxation in a fixed cell, 9 runs (16 atoms, 160 k-points): from 11 s (2 steps) to 35 s (5 steps) on 16 vCPUs (AMD EPYC), summing to 3.2 min.", "r²SCAN+rVV10 single point with band energies, 3 runs (16 atoms, 50 k-points, bands at 40 k-points): 9 to 11 s each on 16 vCPUs (AMD EPYC), summing to 29 s.", "Together these used 59 vCPU-minutes."]}}